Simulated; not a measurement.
{"series": "The residual resistivity of NbSi2 (C40) as it loses its order", "what_changes": "the long-range chemical order, and lastly the lattice", "about": "These values are gathered from the members' own records, and the series may have further members that aren't given here. A pair of members is compared in the methods that have both. The methods disagree on it if two put it in opposite orders, each by more than any stated margin, and it's otherwise too close to tell if one is within that margin. Signs are counted likewise. A percentage is null where the mean size is within the margin. Agreement between methods doesn't show that they're right.", "quantities": [{"quantity": "the residual resistivity, in µΩ·cm", "methods_and_checks": [{"for": ["an order of 0.90", "an order of 0.76", "an order of 0.50"], "about": "The Kubo–Greenwood formula on plane-wave DFT in VASP, with our own extrapolation from an added scattering rate η to none, in three random supercells of about 200 sites, with their atoms at rest after relaxations by a learned potential and then PBEsol. The cells' scatter leaves a value unsure by several per cent or more, in all the methods alike, so close members' order is unsure. We didn't calculate whether a crystal would hold so much disorder. We compared about 680 of our results with about 3 defects for each 100 sites, in PBEsol, with the dilute limit by another method and program, which they needn't match exactly. In hosts with ample carriers, about 530 defects with no spin gave a median of 0.99 times that limit, with four fifths between 0.78 and 1.22 times, and all between 0.3 and 2.5. Another 70 weak scatterers, whose limit is under 5 µΩ·cm, gave 0.8 to 2.3 times, and 34 that were run with spin 0.2 to 1.9. In semimetals and other hosts with few carriers, 46 gave 0.1 to 3.3 times. That leaves out the cases that we call unresolved and ten whose guests lay in another place, and no larger amount was compared. The functionals share these errors, so their spread is no bound on them. This method narrowly passed its lab check on crystals. r²SCAN (or PBEsol, for three with moments) was off by a factor of 1.32 on average, where our limit for passing is 1.35, against the measured residual resistivities of 21 crystals with 2 to 26% of vacancies or solutes. It gave 0.6 to 1.3 times the measured value, but 3.5 times for one nitride whose perfect crystal is unstable. It put in the right order all ten pairs that differ only in amount, and whose measured values differ by over 20%. None had interstitials or exchanged atoms, and none was of NiAl, TiN, Ru, Mo, Rh or Ir."}, {"for": ["amorphous"], "about": "The Kubo–Greenwood formula on plane-wave DFT in VASP, with our own extrapolation from an added scattering rate η to none, in three glasses of about 140 atoms that a learned potential quenched, with their atoms at rest after relaxations by a learned potential and then PBEsol. The cells' scatter leaves a value unsure by several per cent or more, in all the methods alike, so close members' order is unsure. We haven't tested the size of the glass's cell, or the speed of its quench. This method missed its lab check on glasses. r²SCAN (or PBEsol, for one with moments) was off by a factor of 1.5 on average, where our limit for passing is 1.35, against the measured resistivities of 14 amorphous alloys of transition metals with Si, Al or N. It was too low for 12 of them, and sevenfold too low for the richest in Si. It also put two of Ti with Si in the wrong order, among three pairs that differ only in composition. All were of two elements, only one had N, and none had Cu, Ru, Rh, Ir, B, C, O or two transition metals."}], "members": [{"member": "an order of 0.90", "r²SCAN": 153.0, "PBEsol": 151.0, "LDA": 152.0}, {"member": "an order of 0.76", "r²SCAN": 211.0, "PBEsol": 202.0, "LDA": 202.0}, {"member": "an order of 0.50", "note": "In the relaxation up to 33% of a cell's atoms on sites moved by over 0.6 Å, so the lattice has partly rebuilt itself, and the name says only how it began. A relaxation stopped early, with forces of up to 0.13 eV/Å and pressures of up to 0.1 GPa.", "r²SCAN": 208.0, "PBEsol": 199.0, "LDA": 198.0}, {"member": "amorphous", "note": "In our lab check, glasses with 65% of Si or more came out too low, by up to sevenfold.", "r²SCAN": 210.0, "PBEsol": 201.0, "LDA": 201.0}], "agreement": {"margin": 2.0, "all methods": {"on_each_member's_sign": {"agree": 4, "disagree": 0}, "on_each_pair's_order": {"agree": 4, "disagree": 0, "too_close_to_tell": 2}}, "PBEsol against r²SCAN": {"on_each_member's_sign": {"agree": 4, "disagree": 0}, "on_each_pair's_order": {"agree": 4, "disagree": 0, "too_close_to_tell": 2}, "mean_difference": -7.25, "mean_absolute_difference_as_percent_of_the_mean_size": 3.7, "mean_absolute_difference_in_changes_between_members_as_percent_of_their_mean_size": 11.9}, "LDA against r²SCAN": {"on_each_member's_sign": {"agree": 4, "disagree": 0}, "on_each_pair's_order": {"agree": 4, "disagree": 0, "too_close_to_tell": 2}, "mean_difference": -7.25, "mean_absolute_difference_as_percent_of_the_mean_size": 3.7, "mean_absolute_difference_in_changes_between_members_as_percent_of_their_mean_size": 15.3}}}]}